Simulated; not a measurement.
{"formula": "MgRhAsO6", "space_group": "P-31c", "property": "infrared spectrum", "method": {"name": "PBEsol+U (U = 3.5 eV on Rh), from the harmonic vibrations at Γ and the Born charges", "program": "dft", "known_error": "In our tests of r²SCAN on 200 measured infrared and Raman lines of 41 crystals, half of the frequencies were within 1.6% and nine in ten within 7%, soft ones worst, but no intensity was compared with a measurement; none of those tests was on a magnet or was in PBEsol+U."}, "notes": ["By symmetry, the optical modes are 3A1g + 8Eg, seen in Raman spectra alone; 5A2u + 9Eu, seen in infrared spectra alone; and 4A1u + 5A2g, seen in neither.", "Only a few kinds of bond are examined in naming a mode's motion, so it may also stretch others.", "The lines are at their harmonic, transverse frequencies. Stability away from Γ wasn't calculated. Intensities are areas, averaged over directions and for a mole of the formula as it's written. A relative one has the largest as 100, and is null where symmetry forbids the line. Brackets give the direction of the field that is absorbed. Only the main shares of the kinetic energy are given.", "The remaining notes are on the crystal's structure and ground state.", "r²SCAN can choose the wrong magnetic order, or give one to a crystal that really has none."], "caution": "The crystal's structure or ground state is in some doubt; see the notes after the results.", "structure": {"cell": {"a": 4.935, "c": 8.867}, "sites": [["Mg", "2b", 0, 0, 0], ["Rh", "2c", "1/3", "2/3", 0.25], ["As", "2d", "2/3", "1/3", 0.25], ["O", "12i", 0.0179, 0.3622, 0.6362]], "relaxed_in": "r²SCAN", "starting_structure": "a calculated one from the Alexandria database"}, "values": {"infrared_active_lines": 14, "strongest_line_cm-1": null}, "ground_state": {"method": "r²SCAN", "program": "dft", "energy_above_hull_meV_per_atom": 101, "magnetic_order": "antiferromagnetic"}, "notes_on_the_results": {"notes": ["In r²SCAN the gap is under 0.3 eV, so the crystal was relaxed again in PBEsol+U, with a U of 3.5 eV on Rh. These results are for that crystal, and the structure that is given is the one from which it began. The new cell is the same size, and its gap on the k-mesh is 0.26 eV. In PBEsol+U the gap is only 0.21 eV, under the 0.3 eV that we ask of an infrared spectrum. So the spectrum's numbers are only as calculated, and none but the number of lines counts as a value.", "The Born charges, as means over directions and each element's atoms, are 1.90 for Mg, −4.35 for Rh, 4.12 for As and −0.28 for O. A line's dipole needn't follow from the mean Born charges, since their principal values run from 1.08 to 3.53 for Mg, from −7.70 to 2.35 for Rh, from 0.11 to 6.12 for As and from −2.56 to 2.70 for O.", "The remaining notes are on the crystal's structure and ground state.", "Without a U, the gap in r²SCAN of a compound with moments on an open d shell can be several times too narrow.", "The ground state leaves out spin–orbit coupling, which is strong on Rh, and can change or remove the moments, and with them the order and any gap."]}, "run_times": {"this_property": ["PBEsol+U single point, 9 runs (18 atoms, spin-polarised): from 12 s (75 k-points) to 69 s (320 k-points) on 4 vCPUs (Intel Xeon), summing to 4.7 min.", "PBEsol+U single point (18 atoms, 384 k-points, spin-polarised): 13 s on 16 vCPUs (Intel Xeon).", "PBEsol+U search for the lowest filling of the orbitals, 2 runs (18 atoms, 18 k-points, spin-polarised, light settings): 16 to 17 s each on 4 vCPUs (Intel Xeon).", "PBEsol+U relaxation (18 atoms, 144 k-points, spin-polarised, 6 steps): 23 s on 16 vCPUs (Intel Xeon).", "PBEsol+U single point with band energies, 3 runs (18 atoms, 320 k-points, spin-polarised): from 17 s (bands at 22 k-points) to 18 s (bands at 12 k-points) on 16 vCPUs (Intel Xeon), summing to 53 s.", "PBEsol+U DFPT Γ-point phonons, permittivity and Born charges with their ground state (18 atoms, 320 k-points, further k-points of its own for the field's response, spin-polarised): 7.8 min on 16 vCPUs (Intel Xeon).", "Together these used 2.8 vCPU-hours."]}}